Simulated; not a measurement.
{"material": "amorphous Hf₃₇Al₃₃Sc₃₀ oxide", "nominal_atomic_percent": {"Al": 12.29, "Hf": 13.78, "O": 62.76, "Sc": 11.17}, "how_its_cells_were_made": "The learned potential PET-MAD-S 1.6 cooled 6 melts of about 102 atoms (starting temperature 3900 to 4500 K) at 86 to 99 K/ps, with its pressure corrected to DFT's, to 45% of their starting temperature, and then to 300 K in a few ps. VASP, in r²SCAN+rVV10 without spin, then relaxed each glass's atoms and volume at 0 K. Springs kept the hot anions from pairing. So fast a quench leaves more disorder than a real glass has, and the composition may really crystallise or unmix.", "cell": "Number 5 of 6. One cell's values scatter about the glass's.", "atoms_in_the_cell": {"Al": 13, "Hf": 14, "O": 64, "Sc": 11}, "structure": {"method": "A learned potential's quench, last relaxed in r²SCAN+rVV10 by our DFT code.", "cubic_cell_side_angstrom": 10.579, "positions_angstrom": {"Al": [[1.02, 7.63, 0.08], [7.23, 0.18, 3.74], [5.73, 2.05, 8.28], [5.45, 8.67, 5.02], [1.85, 6.03, 8.07], [6.24, 4.94, 9.19], [10.5, 0.53, 4.67], [6.9, 7.71, 8.71], [7.15, 7.94, 2.66], [2.36, 0.62, 2.32], [9.62, 2.96, 2.81], [3.79, 8.53, 6.9], [6.18, 6.02, 6.49]], "Hf": [[6.87, 3.4, 5.22], [8.62, 5.82, 0.72], [1.31, 5.48, 2.18], [3.69, 7.98, 2.38], [3.41, 0.01, 9.8], [5.06, 2.18, 2.49], [6.62, 0.14, 0.46], [5.44, 5.25, 2.07], [0.32, 3.7, 5.67], [0.56, 9.56, 7.33], [3.44, 4.66, 4.96], [0.08, 0.56, 10.43], [8.63, 8.84, 5.74], [3.86, 7.31, 9.9]], "O": [[1.72, 4.15, 0.75], [7.31, 6.08, 2.44], [2.3, 7.01, 1.11], [2.04, 2.8, 9.08], [10.53, 2.32, 4.21], [2.35, 5.86, 6.37], [4.63, 3.69, 1.18], [6.74, 4.97, 0.29], [1.36, 0.38, 5.91], [0.97, 10.55, 3.23], [8.84, 3.37, 6.16], [3.18, 1.99, 2.98], [4.17, 9.7, 5.63], [8.36, 7.85, 4.02], [8.69, 0.11, 0.47], [6.74, 9.74, 2.33], [8.18, 3.57, 3.63], [1.99, 0.73, 0.62], [2.09, 8.44, 6.53], [5.18, 3.58, 8.99], [5.5, 7.81, 3.47], [7.02, 1.46, 9.38], [0.09, 6.94, 3.15], [9.42, 0.09, 6.4], [3.55, 8.99, 0.45], [4.2, 1.15, 8.27], [3.48, 9.92, 2.91], [0.25, 9.07, 0.73], [9.86, 4.69, 2.24], [4.95, 6.92, 1.0], [3.1, 5.51, 9.22], [5.08, 4.62, 6.14], [6.95, 1.86, 1.53], [7.41, 7.64, 7.01], [2.49, 3.16, 5.84], [7.24, 5.51, 5.17], [6.28, 1.59, 4.09], [10.01, 5.63, 5.6], [7.24, 5.15, 7.77], [0.05, 8.94, 4.92], [9.99, 7.83, 7.07], [1.43, 4.82, 4.12], [6.84, 9.11, 9.75], [0.33, 5.15, 8.16], [9.93, 9.82, 8.94], [3.59, 5.7, 2.98], [8.36, 6.96, 9.46], [2.46, 7.79, 3.96], [4.71, 0.89, 0.57], [0.0, 6.26, 0.35], [1.71, 7.6, 9.04], [9.81, 2.0, 9.32], [5.3, 3.89, 3.69], [4.1, 8.88, 8.57], [0.31, 2.38, 7.12], [8.97, 10.57, 3.8], [8.52, 7.93, 1.46], [8.99, 4.26, 10.08], [1.68, 0.1, 8.68], [10.0, 2.13, 1.3], [4.99, 7.38, 6.2], [6.85, 9.68, 5.15], [6.75, 2.15, 6.86], [5.55, 6.61, 8.92]], "Sc": [[3.41, 3.7, 10.12], [8.29, 2.48, 0.12], [10.06, 8.83, 2.82], [8.87, 1.85, 7.43], [0.98, 7.0, 5.13], [8.77, 5.67, 3.91], [2.38, 9.67, 4.67], [9.12, 5.99, 7.53], [0.38, 3.83, 9.78], [8.88, 8.82, 10.28], [2.25, 1.8, 7.33]]}}, "density": {"method": "The volume that VASP's r²SCAN+rVV10 gave after the learned potential's quench.", "known_error": "It was 4% from the measured density (root mean square) in 45 oxide glasses and dense films.", "g_per_cm3": 6.13}, "thermal_conductivity": {"method": "Calculated by the harmonic theory of Allen and Feldman, in r²SCAN+rVV10 without spin, by our plane-wave PAW DFT code. That relaxed the cell's atoms again at its volume, to 0.003 eV/Å, and found its force constants by perturbation theory, at 500 eV and Γ. They were interpolated to 4×4×4 wavevectors, with the long-ranged forces of the Born charges. A mode's diffusivity sums its couplings to the others by the heat flux, and we gave that sum's delta function a Gaussian's standard deviation of 1.2 meV, which is four spacings of the lower half of the modes. The modes have Bose–Einstein statistics, and the structure is frozen at every temperature. Anharmonicity, the long free paths of sound waves, any electrons' heat and a film's interfaces are left out.", "known_error": "It usually reads low, and it failed its check on films. For about 55 bulk oxide glasses at room temperature, it gave a median 0.8 of the measured value, and 0.65 to 1.1 for eight in ten. About a quarter of those were measured as diffusivities, which we multiplied by our own heat capacities. For 19 oxide and nitride films the median was 0.8 too, but that range was 0.5 to 1.6, and it predicted the changes between one laboratory's films no better than assuming none. In–Zn and In–Ga–Zn oxides read 0.45 to 0.75, and no oxide of Hf or Zr could be checked. Other temperatures are nearly unchecked, and the cold values can be much lower still, as Si₃N₄'s was at 100 K.", "at_300_k_w_per_m_k": 0.954, "along_x_y_and_z_at_300_k_w_per_m_k": [1.01, 0.871, 0.982], "by_temperature_w_per_m_k": {"100 K": 0.4, "150 K": 0.6, "200 K": 0.755, "250 K": 0.87, "300 K": 0.954, "400 K": 1.06, "500 K": 1.12, "600 K": 1.16}}, "dielectric_response": {"method": "Perturbation theory in r²SCAN+rVV10 by our DFT code, on a shifted 2×2×2 mesh, with the ions' part from the harmonic modes at Γ. One soft mode can dominate that part in a cell.", "known_error": "These weren't themselves checked against measurements. In 356 oxide cells both constants were a median 2% above those of a method in VASP, whose static constant erred by about 25% against measured oxides. That one was 1.6 to 1.8 times too high for five of nine films with much La or Zr, and only 0.4 to 0.6 of the four highest measured constants, those of Nb₂O₅, SrTa₂O₆, LaLuO₃ and a bismuth borate.", "electronic_dielectric_constant": 3.92, "static_dielectric_constant": 16.0, "mean_born_charges_e": {"Al": 2.91, "Hf": 4.82, "O": -2.28, "Sc": 3.67}}, "run_times": ["r²SCAN+rVV10 relaxation, perturbation theory with a field and Allen–Feldman sums in our DFT code (102 atoms): 632 s on 16 vCPUs (AMD EPYC)."]}